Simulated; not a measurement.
{"title": "The residual resistivity of NiAl (CsCl type) with Hf on sites of Al, 11.8 for each 100 of all its sites, which is 24% of its Al sites", "composition, at.%": {"Ni": 50.0, "Al": 38.2, "Hf": 11.8}, "the perfect crystal": "NiAl (CsCl type), Pm-3m (221)", "series": ["The residual resistivity of NiAl (CsCl type) with Hf on sites of Al", "The residual resistivity of NiAl (CsCl type) with defects, about 12 for each 100 of all the crystal's sites", "The residual resistivity of aluminides with Hf on sites of Al, about 12 for each 100 of all the crystal's sites"], "method": "The Kubo–Greenwood formula, summed by our own script on the levels and velocities of plane-wave PAW DFT in VASP 6.6.1, in r²SCAN, PBEsol and LDA, all on structures that PBEsol relaxed at 400 eV on 2×2×2 k-points. Each method has one self-consistent run on each cell, on 8 other inequivalent k-points, at 400 eV, with a Gaussian smearing of 0.1 eV and the PBE PAW datasets Al, Ni and Hf_pv. These cells have no spin, since PBEsol, begun with parallel moments, had kept none over 0.15 μB by the end of its relaxation, though its iterations can lose weak ones. A periodic cell conducts perfectly by itself, so each one's conductivity, as a mean over directions, was summed with an added scattering rate η of 0.1 to 0.5 eV (a Lorentzian's half width), and fitted to 1/(ρ + aη) + cη. The result is the cells' mean ρ, and the extrapolation is our own. The atoms are at rest, so it leaves out phonons, as well as grain boundaries, surfaces, spin–orbit coupling and localisation beyond the cell.", "structures found by": "Three supercells of different shapes each had 106 Ni and 106 Al sites. In each, 25 random Al atoms were replaced by Hf. Each cell was shaken and relaxed on the learned potential PET-MAD, and PBEsol then relaxed its atoms and its cell. The disorder is frozen in, and wasn't annealed. We didn't calculate whether the crystal would hold so much, or would hold it in this form, so a real film may instead have other defects, clusters or a second phase.", "our tests": "We compared about 680 of our results with about 3 defects for each 100 sites, in PBEsol, with the dilute limit by another method and program, which they needn't match exactly. In hosts with ample carriers, about 530 defects with no spin gave a median of 0.99 times that limit, with four fifths between 0.78 and 1.22 times, and all between 0.3 and 2.5. Another 70 weak scatterers, whose limit is under 5 µΩ·cm, gave 0.8 to 2.3 times, and 34 that were run with spin 0.2 to 1.9. In semimetals and other hosts with few carriers, 46 gave 0.1 to 3.3 times. That leaves out the cases that we call unresolved and ten whose guests lay in another place, and no larger amount was compared. The functionals share these errors, so their spread is no bound on them.", "lab check": "This method narrowly passed its lab check on crystals. r²SCAN (or PBEsol, for three with moments) was off by a factor of 1.32 on average, where our limit for passing is 1.35, against the measured residual resistivities of 21 crystals with 2 to 26% of vacancies or solutes. It gave 0.6 to 1.3 times the measured value, but 3.5 times for one nitride whose perfect crystal is unstable. It put in the right order all ten pairs that differ only in amount, and whose measured values differ by over 20%. None had interstitials or exchanged atoms, and none was of NiAl, TiN, Ru, Mo, Rh or Ir.", "doubts": ["Some of these results are doubtful; see the notes after them."], "results": {"r²SCAN": {"the residual resistivity, in µΩ·cm": 74.4, "the same from each cell alone, µΩ·cm": [70.7, 75.5, 77.1], "the same from η of 0.2 to 0.6 eV, µΩ·cm": 77.2, "the same for the perfect crystal, which should give zero, µΩ·cm": 0.3, "states at the Fermi level, per eV and atom": 0.44, "the perfect crystal's states there": 0.38}, "PBEsol": {"the residual resistivity, in µΩ·cm": 75.0, "the same from each cell alone, µΩ·cm": [71.2, 75.9, 77.9], "the same from η of 0.2 to 0.6 eV, µΩ·cm": 77.7, "the same for the perfect crystal, which should give zero, µΩ·cm": 0.3, "states at the Fermi level, per eV and atom": 0.47, "the perfect crystal's states there": 0.39}, "LDA": {"the residual resistivity, in µΩ·cm": 75.9, "the same from each cell alone, µΩ·cm": [72.1, 76.7, 79.0], "the same from η of 0.2 to 0.6 eV, µΩ·cm": 78.6, "the same for the perfect crystal, which should give zero, µΩ·cm": 0.3, "states at the Fermi level, per eV and atom": 0.47, "the perfect crystal's states there": 0.39}}, "the methods' range, as % of their mean": 2, "the resistivity over the number of defects for each 100 of all the sites, µΩ·cm": {"r²SCAN": 6.3, "PBEsol": 6.4, "LDA": 6.4}, "each element's rough share of the states at the Fermi level within the atoms' spheres, in r²SCAN, %": {"Ni": 79, "Al": 5, "Hf": 16}, "the relaxed cells, in PBEsol": {"density, g/cm³": 7.93, "the perfect crystal's density, g/cm³": 6.1, "swelling over the perfect crystal with as many sites, % by volume (unsure by 0.5 points or more)": 9.0, "the largest principal strain of any cell against the perfect crystal, at equal volumes, % (unsure by up to 2 points)": 1.4, "rms move of the atoms from their sites, Å": 0.14, "shortest and typical distance from an atom of the first element to the nearest of the second, Å": {"Hf–Hf": [2.93, 3.06], "Hf–Al": [2.81, 2.91], "Hf–Ni": [2.47, 2.56], "Al–Al": [2.72, 2.85], "Al–Ni": [2.28, 2.47], "Ni–Ni": [2.48, 2.8]}}, "the first cell": {"vectors, Å": [[0.028, -11.779, 5.872], [2.97, -5.904, -11.758], [14.661, 2.901, 2.918]], "atoms, Å": [["Al", 4.51, -10.36, -7.45], ["Al", 4.57, -16.2, -4.48], ["Al", 4.51, -13.26, -4.45], ["Al", 4.43, -10.28, -1.41], ["Al", 4.34, -10.23, 1.38], ["Al", 4.39, -10.24, 4.37], ["Al", 4.46, -7.32, -4.34], ["Al", 4.41, -7.45, -1.42], ["Al", 4.39, -7.4, 1.42], ["Al", 4.42, -7.39, 4.35], ["Al", 4.49, -4.43, -7.47], ["Al", 4.41, -4.49, 1.46], ["Al", 7.36, -10.39, -7.46], ["Al", 4.32, -13.14, 1.44], ["Al", 4.42, -1.52, 1.43], ["Al", 7.43, -16.15, -4.46], ["Al", 7.35, -13.24, -4.43], ["Al", 7.43, -13.23, -1.53], ["Al", 7.4, -10.35, -4.43], ["Al", 7.37, -10.3, -1.46], ["Al", 7.41, -10.28, 1.42], ["Al", 7.46, -7.41, -7.49], ["Al", 7.43, -7.41, -1.38], ["Al", 7.39, -7.41, 1.48], ["Al", 7.33, -7.43, 4.32], ["Al", 7.45, -4.44, -7.51], ["Al", 7.48, -4.57, -1.31], ["Al", 7.4, -4.53, 1.46], ["Al", 7.46, -1.53, -1.42], ["Al", 10.3, -7.39, -7.41], ["Al", 10.38, -16.17, -4.42], ["Al", 10.31, -13.32, -1.49], ["Al", 10.2, -10.26, -4.45], ["Al", 10.32, -10.34, 1.47], ["Al", 10.35, -10.33, 4.35], ["Al", 10.28, -7.37, -4.47], ["Al", 10.32, -7.39, -1.41], ["Al", 10.34, -7.44, 1.47], ["Al", 10.32, -7.48, 4.29], ["Al", 13.31, -13.35, -4.43], ["Al", 10.31, -4.43, -7.44], ["Al", 10.33, -4.52, -4.42], ["Al", 10.31, -4.53, -1.42], ["Al", 10.31, -4.5, 1.49], ["Al", 10.32, -4.47, 4.37], ["Al", 10.34, -1.51, -1.42], ["Al", 10.3, -1.49, 1.46], ["Al", 13.16, -7.39, -7.39], ["Al", 10.23, 1.48, 1.44], ["Al", 13.25, -13.34, -1.37], ["Al", 13.24, -10.3, -1.44], ["Al", 13.22, -10.33, 1.46], ["Al", 13.21, -10.3, 4.38], ["Al", 13.13, -7.35, -4.46], ["Al", 13.17, -7.42, -1.44], ["Al", 13.19, -7.39, 1.5], ["Al", 13.21, -7.4, 4.4], ["Al", 13.19, -7.38, 7.36], ["Al", 13.22, -4.47, -7.35], ["Al", 13.16, -4.47, -4.42], ["Al", 13.15, -4.51, -1.44], ["Al", 13.18, -4.52, 1.52], ["Al", 13.18, -4.49, 4.36], ["Al", 13.22, -1.55, -4.37], ["Al", 13.15, -1.53, -1.52], ["Al", 16.15, -4.42, -7.31], ["Al", 16.16, -13.33, -1.54], ["Al", 16.08, -10.29, 1.48], ["Al", 1.4, -13.09, 1.51], ["Al", 16.11, -7.45, -1.44], ["Al", 1.41, -10.28, -1.43], ["Al", 1.46, -10.28, 1.46], ["Al", 1.52, -10.28, 4.4], ["Al", 16.15, -4.44, -4.5], ["Al", 1.41, -7.42, -1.43], ["Al", 1.45, -7.43, 1.48], ["Al", 4.52, -13.31, -7.38], ["Al", 1.45, -4.43, -1.4], ["Al", 1.53, -4.44, 1.44], ["Al", 1.49, -1.38, -1.44], ["Al", 4.5, -7.34, -10.36], ["Ni", 0.12, -5.93, 2.9], ["Ni", 3.06, -17.6, -5.85], ["Ni", 3.06, -14.77, -5.9], ["Ni", 3.11, -14.87, -3.13], ["Ni", 3.12, -11.88, -6.0], ["Ni", 2.88, -11.64, -2.79], ["Ni", 2.86, -11.7, -0.01], ["Ni", 2.93, -11.65, 2.92], ["Ni", 3.05, -8.8, -8.9], ["Ni", 3.12, -8.8, -5.95], ["Ni", 2.92, -8.87, -2.79], ["Ni", 2.87, -8.84, 0.01], ["Ni", 2.94, -8.83, 2.89], ["Ni", 3.04, -5.86, -8.96], ["Ni", 2.93, -5.98, -5.84], ["Ni", 2.87, -6.04, -2.87], ["Ni", 2.88, -6.01, 0.05], ["Ni", 2.96, -5.98, 2.86], ["Ni", 2.74, -14.5, 0.18], ["Ni", 2.81, -2.81, -2.91], ["Ni", 2.93, -2.91, -0.02], ["Ni", 2.99, 0.05, 0.0], ["Ni", 5.97, -14.72, -5.91], ["Ni", 5.98, -14.73, -3.02], ["Ni", 5.95, -11.82, -5.95], ["Ni", 5.95, -11.77, -2.9], ["Ni", 5.89, -11.68, -0.02], ["Ni", 5.73, -11.55, 2.72], ["Ni", 5.96, -8.88, -8.92], ["Ni", 6.0, -8.97, -6.02], ["Ni", 5.93, -8.82, -2.82], ["Ni", 5.91, -8.82, 0.02], ["Ni", 5.84, -8.82, 2.83], ["Ni", 5.83, -8.81, 5.87], ["Ni", 6.01, -5.89, -8.95], ["Ni", 6.07, -5.78, -6.09], ["Ni", 6.0, -5.98, -2.77], ["Ni", 5.9, -6.01, 0.05], ["Ni", 5.85, -5.99, 2.86], ["Ni", 6.08, -3.06, -6.14], ["Ni", 6.12, -3.18, -2.64], ["Ni", 5.92, -3.1, 0.04], ["Ni", 5.87, -3.05, 2.86], ["Ni", 5.82, 0.09, 0.11], ["Ni", 8.86, -14.72, -3.01], ["Ni", 8.73, -11.83, -5.93], ["Ni", 8.79, -11.78, -2.98], ["Ni", 8.8, -11.81, 0.0], ["Ni", 8.93, -11.8, 2.95], ["Ni", 8.82, -8.87, -6.0], ["Ni", 8.84, -8.81, -2.9], ["Ni", 8.87, -8.84, 0.03], ["Ni", 8.86, -8.87, 2.88], ["Ni", 8.9, -8.85, 5.79], ["Ni", 8.87, -5.86, -8.89], ["Ni", 8.89, -5.91, -6.02], ["Ni", 8.91, -5.99, -2.87], ["Ni", 8.92, -5.99, 0.1], ["Ni", 8.9, -6.0, 2.88], ["Ni", 8.85, -2.99, -6.03], ["Ni", 8.91, -3.03, -2.76], ["Ni", 8.94, -3.05, 0.04], ["Ni", 8.88, -3.02, 2.9], ["Ni", 8.91, 0.01, -0.02], ["Ni", 11.84, -14.76, -2.92], ["Ni", 8.96, -6.1, 5.64], ["Ni", 11.9, -11.99, -2.76], ["Ni", 11.84, -11.83, 0.02], ["Ni", 11.82, -11.77, 2.91], ["Ni", 11.71, -8.77, -5.91], ["Ni", 11.7, -8.72, -2.97], ["Ni", 11.78, -8.84, 0.06], ["Ni", 11.8, -8.87, 2.91], ["Ni", 11.74, -8.85, 5.8], ["Ni", 11.79, -5.86, -8.82], ["Ni", 11.71, -5.89, -5.96], ["Ni", 11.72, -5.94, -2.92], ["Ni", 11.75, -5.97, 0.05], ["Ni", 11.76, -5.98, 2.93], ["Ni", 11.7, -6.02, 5.78], ["Ni", 11.75, -3.08, -5.91], ["Ni", 11.73, -3.09, -2.89], ["Ni", 11.73, -3.08, -0.01], ["Ni", 11.68, -3.0, 2.92], ["Ni", 11.73, 0.03, -0.04], ["Ni", 11.65, 0.0, 2.94], ["Ni", 14.64, -14.76, -2.87], ["Ni", 14.64, -11.87, -2.89], ["Ni", 14.62, -11.81, 0.01], ["Ni", 14.64, -11.75, 2.94], ["Ni", 14.54, -8.82, -5.87], ["Ni", 14.55, -8.84, -2.97], ["Ni", 14.62, -8.83, 0.06], ["Ni", 14.61, -8.81, 2.93], ["Ni", 14.68, -8.77, 5.87], ["Ni", 14.6, -5.9, -5.88], ["Ni", 14.46, -5.97, -2.95], ["Ni", 14.57, -5.98, 0.03], ["Ni", 14.64, -5.97, 2.96], ["Ni", 14.7, -6.0, 5.83], ["Ni", 14.62, -3.03, -5.88], ["Ni", 14.61, -3.06, -2.97], ["Ni", 14.61, -3.18, 0.0], ["Ni", 14.7, -3.07, 2.97], ["Ni", 14.63, 0.12, 0.0], ["Ni", 14.71, 0.0, 2.95], ["Hf", 4.39, -13.3, -1.48], ["Hf", 4.45, -10.29, -4.4], ["Hf", 4.52, -7.34, -7.39], ["Hf", 4.47, -4.32, -4.52], ["Hf", 4.36, -4.52, -1.45], ["Hf", 4.53, -1.42, -1.54], ["Hf", 7.32, -10.35, 4.38], ["Hf", 7.34, -7.41, -4.48], ["Hf", 10.37, -13.21, -4.46], ["Hf", 7.48, -4.45, -4.38], ["Hf", 7.38, -4.51, 4.38], ["Hf", 7.22, -13.28, 1.52], ["Hf", 7.38, -1.49, 1.45], ["Hf", 10.35, -10.36, -1.5], ["Hf", 10.3, -1.56, -4.41], ["Hf", 13.07, -10.41, -4.41], ["Hf", 16.17, -10.4, -4.5], ["Hf", 13.21, -1.55, 1.4], ["Hf", 13.19, -1.52, 4.41], ["Hf", 13.17, 1.54, 1.52], ["Hf", 16.2, -10.34, -1.44], ["Hf", 16.16, -7.34, -4.33], ["Hf", 16.14, -4.62, -1.54], ["Hf", 16.21, -1.49, -4.45], ["Hf", 1.39, -4.42, -4.31]]}, "notes_on_the_results": {"doubts": ["A relaxation stopped early, with forces of up to 0.10 eV/Å and pressures of up to 0.4 GPa."]}, "run_times": ["relaxations with the learned potential PET-MAD, and not DFT, 4 runs (212 atoms): 32 to 1,083 s each on 4 vCPUs (AMD EPYC).", "PBEsol test for moments, in VASP, 4 runs (212 atoms): 1,815 to 3,468 s each on 32 vCPUs (AMD EPYC, Intel Xeon).", "PBEsol relaxation, in VASP, 11 runs (212 atoms): 535 to 10,168 s each on 32 vCPUs (AMD EPYC, Intel Xeon).", "r²SCAN single point with optical matrix elements, in VASP, 6 runs (212 atoms): 2,941 to 8,107 s each on 32 vCPUs (AMD EPYC, Intel Xeon).", "PBEsol single point with optical matrix elements, in VASP, 6 runs (212 atoms): 1,692 to 8,631 s each on 32 vCPUs (AMD EPYC).", "LDA single point with optical matrix elements, in VASP, 6 runs (212 atoms): 1,559 to 6,700 s each on 32 vCPUs (AMD EPYC)."]}